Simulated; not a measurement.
{"formula": "InAlP2", "space_group": "P-4m2", "property": "a dopant's or impurity's charge states, levels and formation energy", "of": {"defect": "Cd on Al's site"}, "series": ["Guests on Al's site in InAlP2 (P-4m2)", "Cd on Al's site in different crystals"], "results": {"r²SCAN": {"method": {"name": "r²SCAN supercell at one k-point, searched from several starting structures in PBEsol, corrected for its size, and set against HSE06's band edges, with the energies of the states that are stable or nearly so from a larger supercell of 96 atoms", "program": "VASP 6.6.1 for the supercells and the alignment of the band edges, and our DFT code for the host's permittivities, gap in HSE06 and competing phases, with our own scripts for the search, the relaxations and the size correction", "known_error": "As it's run here, 23 levels of single acceptors were 0.20 eV from measured ones on average, or 48% of their mean depth, and mostly too deep. It gave no value for 1 more, which may be the harder ones. The tests of the method as it's run here weren't blind: the calculation, and our rules for which values count, were refined after results on those cases had been seen, though nothing was fitted to them. With earlier builds and no larger supercell, a blind test missed our pass mark on 15 acceptors, whose depths were 0.20 eV from measured ones on average (75% of the mean depth), and mostly too large. Formation energies were checked only for 8 interstitial 3d metals in Si, and were 0.43 eV (16%) from measured ones on average, and mostly too low.", "formation_energies": "They are VASP's, all lowered by 0.02 eV, which is our DFT code's difference from it on single points at a charge of −1, each with its own elements. That is because VASP's PAW files here are lighter."}, "values": {"host_band_gap_in_HSE06_eV": 2.27, "stable_charges": [0, -1], "transition_levels": [{"charges": "0/-1", "above_valence_band_eV": 0.1, "below_conduction_band_eV": 2.16, "kind": "probably a shallow acceptor"}], "formation_energy_with_fermi_level_at_valence_band_top_eV": {"0": 1.17, "-1": 1.27}, "formation_energy_with_fermi_level_in_mid_gap_eV": 0.14, "growth_for_these_energies": {"favours_the_defect": "most", "chemical_potentials_from_elements_at_0_K_eV": {"Cd": -0.07, "Al": -1.23}, "in_equilibrium_with": ["the phases into which the crystal would decompose, in its place", "solid Cd₃P₂ from the Materials Project", "solid CdP₂ from the Materials Project", "solid AlP from the Materials Project"]}, "unpaired_electrons": {"0": 1, "-1": 0}}, "bader_charges": {"method": "Bader's partition of r²SCAN's density in our DFT code, on VASP's structures and spins, in units of e. They are usually much smaller than formal charges.", "by_the_cell's_charge": {"0": {"guest": 0.63, "atom_that_it_replaces": 2.2, "nearest_neighbours": [{"element": "P", "count": 4, "mean_charge": -1.24, "in_the_perfect_crystal": -1.58}]}, "−1": {"guest": 0.63, "atom_that_it_replaces": 2.2, "nearest_neighbours": [{"element": "P", "count": 4, "mean_charge": -1.31, "in_the_perfect_crystal": -1.58}]}}}, "second_code": {"method": "Our DFT code repeated the stable states in r²SCAN as single points on VASP's structures and spins, with its own PAW files and its own energies of the elements. It then searched each for a lower electronic state, with the spin free and the atoms held. The structures, the band edges, any change in a larger supercell and any hydrogen-like estimate are taken from the first calculation, so those aren't checked.", "levels_above_valence_band": {"(0/−1)": {"VASP_eV": 0.1, "dft_eV": 0.1, "difference_as_percent_of_the_gap": -0.3}}, "formation_energy_from_the_elements_in_mid_gap": {"VASP_eV": 1.3, "dft_eV": 1.29, "difference_as_percent": -1.3}, "search_by_charge": {"0": "It found no state more than 0.05 eV lower.", "−1": "It found no state more than 0.05 eV lower."}}}, "HSE06": {"method": {"name": "HSE06 supercell at one k-point, with the atoms relaxed from where r²SCAN left them after a search in PBEsol, and corrected for its size, with r²SCAN's changes of energy in a larger supercell of 96 atoms", "program": "Our DFT code, after the semilocal runs in VASP 6.6.1, with our own scripts for the search, the relaxations and the size correction", "known_error": "As it's run here, 22 levels of single acceptors were 0.12 eV from measured ones on average, or 29% of their mean depth. It gave no value for 2 more, which may be the harder ones. The tests of the method as it's run here weren't blind: the calculation, and our rules for which values count, were refined after results on those cases had been seen, though nothing was fitted to them."}, "values": {"host_band_gap_eV": 2.27, "stable_charges": [0, -1], "transition_levels": [{"charges": "0/-1", "above_valence_band_eV": 0.2, "below_conduction_band_eV": 2.06, "doubt": "Its hole may be widely spread, which in so small a cell makes it too deep"}]}}, "DD-RSH-CAM": {"method": {"name": "DD-RSH-CAM supercell at one k-point, with the atoms relaxed from where r²SCAN left them after a search in PBEsol, and corrected for its size, with r²SCAN's changes of energy in a larger supercell of 96 atoms", "program": "Our DFT code, after the semilocal runs in VASP 6.6.1, with our own scripts for the search, the relaxations and the size correction", "known_error": "As it's run here, 20 levels of single acceptors were 0.53 eV from measured ones on average, or 122% of their mean depth, and mostly too deep. We count that as a miss. It gave no value for 4 more, which may be the harder ones. The tests of the method as it's run here weren't blind: the calculation, and our rules for which values count, were refined after results on those cases had been seen, though nothing was fitted to them."}, "values": {"stable_charges": null, "transition_levels": null}}}, "formation_energy_from_the_elements_in_mid_gap": {"about": "The guest comes from its element at 0 K, and any atom that it replaces returns to its own, so no compound limits their chemical potentials. The Fermi level is in the middle of HSE06's gap, and each method has its own lowest charge there. The elements have r²SCAN's structures and magnetic orders in each method, but for weak moments and moves worth under 0.05 eV, and any change that r²SCAN found in a larger supercell is added in each. Unless it's noted otherwise, the r²SCAN and rev-vdW-DF2 values are VASP's, shifted by our DFT code's difference from it on single points in r²SCAN. The HSE06 value comes from the same code and supercells as its levels, with no dispersion forces. The rev-vdW-DF2 value comes from single points in VASP on r²SCAN's structures and spins, at each charge within 0.5 eV of the lowest in r²SCAN. HSE06's and rev-vdW-DF2's formation energies haven't been checked against measurements.", "r²SCAN": {"program": "VASP, shifted towards our DFT code", "charge": -1, "energy_eV": 1.29}, "HSE06": {"program": "our DFT code", "charge": -1, "energy_eV": 1.32, "by_charge_with_fermi_level_at_valence_band_top_eV": {"0": 2.25, "−1": 2.45}}, "rev-vdW-DF2": {"program": "VASP, shifted towards our DFT code", "charge": -1, "energy_eV": 1.33}, "agreement": {"on_the_sign": "they agree", "spread_eV": 0.04, "spread_as_percent_of_the_mean_size": 3}}, "explaining_quantities": {"about": "These are for the first supercell, and the charges that came out stable, except those whose energy is only an estimate. Each functional relaxes from the last one's structure, and stops once it's predicted to gain under 8 meV more (16 in r²SCAN, after its first step), so distances may be a few hundredths of an Å off its own minimum, or still the last one's. One k-point can split bonds that should be equal, by as much as 6% for a soft centre in a narrow gap, and so a splitting of that size doesn't show a real distortion. A guest's move off its site may be false too. Orbitals are Kohn–Sham ones at the supercell's one k-point, which misses the band edges, and count from that functional's own valence-band top with no correction for the cell's charge, so they aren't transition levels. The nearest atoms needn't all be bonded.", "host_band_edges_on_r²SCAN's_structure_with_the_mean_potentials_aligned": {"r²SCAN": {"valence_band_top_eV": 0.0, "conduction_band_bottom_eV": 1.92}, "HSE06": {"valence_band_top_eV": -0.27, "conduction_band_bottom_eV": 2.0}}, "host_static_permittivity_in_r²SCAN_principal_values": [10.9, 10.9, 11.0], "r²SCAN": {"moments_and_shares": "within VASP's atomic spheres", "nearest_atoms_of_the_replaced_atom_Å": {"P": [2.39, 2.39, 2.39, 2.39]}, "by_charge": {"0": {"nearest_atoms_Å": {"P": [2.53, 2.53, 2.57, 2.58]}, "guest_off_its_site_Å": 0.03, "the_cell's_moment_μB": 1, "moment_on_the_guest_μB": 0.02, "highest_filled_orbital": {"eV": -0.27, "percent_on_the_guest": 8}, "lowest_empty_orbital": {"eV": -0.11, "percent_on_the_guest": 6}}, "-1": {"nearest_atoms_Å": {"P": [2.55, 2.55, 2.55, 2.55]}, "guest_off_its_site_Å": 0.01, "largest_move_of_a_host_atom_Å": 0.17, "the_cell's_moment_μB": 0, "highest_filled_orbital": {"eV": -0.15, "percent_on_the_guest": 6}, "lowest_empty_orbital": {"eV": 2.22, "percent_on_the_guest": 1}}}}, "HSE06": {"moments_and_shares": "Hirshfeld's and Voronoi's, in our DFT code", "nearest_atoms_of_the_replaced_atom_Å": {"P": [2.39, 2.39, 2.39, 2.39]}, "by_charge": {"0": {"nearest_atoms_Å": {"P": [2.52, 2.53, 2.56, 2.6]}, "guest_off_its_site_Å": 0.03, "largest_move_of_a_host_atom_Å": 0.19, "the_cell's_moment_μB": 1, "moment_on_the_guest_μB": 0.05, "highest_filled_orbital": {"eV": -0.31, "percent_on_the_guest": 6}, "lowest_empty_orbital": {"eV": 0.14, "percent_on_the_guest": 5}}, "-1": {"nearest_atoms_Å": {"P": [2.54, 2.54, 2.54, 2.55]}, "guest_off_its_site_Å": 0.01, "largest_move_of_a_host_atom_Å": 0.16, "the_cell's_moment_μB": 0, "highest_filled_orbital": {"eV": -0.2, "percent_on_the_guest": 4}, "lowest_empty_orbital": {"eV": 2.61, "percent_on_the_guest": 1}}}}, "DD-RSH-CAM": {"moments_and_shares": "Hirshfeld's and Voronoi's, in our DFT code", "nearest_atoms_of_the_replaced_atom_Å": {"P": [2.39, 2.39, 2.39, 2.39]}, "by_charge": {"0": {"is_settled": false, "nearest_atoms_Å": {"P": [2.53, 2.54, 2.57, 2.61]}, "guest_off_its_site_Å": 0.03, "largest_move_of_a_host_atom_Å": 0.2, "the_cell's_moment_μB": 1, "moment_on_the_guest_μB": 0.04, "highest_filled_orbital": {"eV": -0.3, "percent_on_the_guest": 6}, "lowest_empty_orbital": {"eV": 0.34, "percent_on_the_guest": 4}}, "-1": {"is_settled": false, "nearest_atoms_Å": {"P": [2.55, 2.55, 2.55, 2.56]}, "guest_off_its_site_Å": 0.01, "largest_move_of_a_host_atom_Å": 0.17, "the_cell's_moment_μB": 0, "highest_filled_orbital": {"eV": -0.2, "percent_on_the_guest": 4}, "lowest_empty_orbital": {"eV": 2.73, "percent_on_the_guest": 1}}}}}, "structure": {"host": {"relaxed_in": "r²SCAN", "relaxed_by": "our DFT code", "cell": {"a": 4.016, "c": 5.694}, "sites": [["In", "1a", 0, 0, 0], ["Al", "1c", 0.5, 0.5, 0.5], ["P", "2g", 0, 0.5, 0.2724]], "starting_structure": "a calculated one, made by putting other elements into a structure from the Materials Project or the Crystallography Open Database and relaxing it with the learned potential PET-OMat"}, "defect_in_r²SCAN": {"supercell_vectors_Å": [[-4.016, -8.033, -5.694], [4.016, -8.033, 5.694], [-8.033, 4.016, 5.694]], "the_16_nearest_atoms_from_the_guest_by_charge_Å": {"0": [["P", -2.15, -0.01, -1.34], ["P", 2.15, -0.01, -1.34], ["P", -0.01, 2.13, 1.43], ["P", -0.01, -2.15, 1.44], ["Al", -0.01, 4.02, 0.02], ["In", 2.03, 2.0, -2.84], ["In", 2.03, -2.01, -2.84], ["Al", 0.01, -4.03, 0.02], ["In", -2.03, 2.0, -2.86], ["In", -2.04, -2.01, -2.86], ["Al", 4.05, 0.01, 0.02], ["In", 2.03, -2.02, 2.88], ["In", 2.02, 2.04, 2.88], ["Al", -4.07, -0.01, 0.0], ["In", -2.03, 2.03, 2.89], ["In", -2.04, -2.03, 2.9]], "-1": [["P", 0.01, -2.13, 1.39], ["P", 0.0, 2.14, 1.38], ["P", -2.15, 0.0, -1.37], ["P", 2.15, 0.0, -1.37], ["Al", 0.01, -4.03, 0.03], ["Al", -0.02, 4.04, 0.03], ["In", -2.04, -2.0, -2.85], ["In", 2.04, -2.01, -2.85], ["In", 2.03, 2.01, -2.85], ["In", -2.04, 2.01, -2.85], ["In", -2.0, -2.02, 2.87], ["In", -2.0, 2.04, 2.86], ["In", 2.01, -2.03, 2.87], ["Al", 4.05, 0.01, 0.0], ["Al", -4.05, 0.0, -0.02], ["In", 2.01, 2.05, 2.87]]}}}, "notes": {"on all the methods": ["Charges from +1 to −1 were calculated, in a supercell of 48 atoms whose images lie 10.6 Å apart. There, at one mean-value k-point, away from Γ, VASP relaxed 21 defect structures with PBEsol, and then, with r²SCAN, the best at each charge that the defect held. A relaxation stops, often at its first step in the second functional, once it is predicted to gain under 4 meV more in the first or 8 meV in the second (16 after its first step), and that gain is counted. One that runs out of steps may have up to 50 meV left. The size correction (after Kumagai and Oba) uses a static permittivity of 10.9 to 11.0 by axis. Of the structures in PBEsol, 12 began from random distortions, at charges of +1, 0 and −1. Where PBEsol left other forms near the best there, the lowest few were relaxed in r²SCAN too. That stage found no clearly lower state that is counted.", "Every value leaves out spin–orbit coupling, which in r²SCAN narrows the host's gap by 0.05 eV (3%).", "The host was relaxed with its symmetry kept. On a coarser k-mesh that both codes took, VASP's gap with the supercell's PAW files differs from our DFT code's in HSE06 by +0.003 eV (+0.1%), and in DD-RSH-CAM by +0.011 eV (+0.5%).", "DD-RSH-CAM's share of exact exchange comes from the electronic permittivity in r²SCAN, and wasn't made self-consistent. Fitted to the screening in the random-phase approximation on r²SCAN's bands, its inverse range is 1.22 Å⁻¹.", "The search can still miss a lower structure. In 91 settled defects of a random sample, twelve further random starting structures at each charge that they held lowered the least energy at some Fermi level by over 0.1 eV in 11, in r²SCAN's first supercell. The median of those falls was 0.4 eV (17% of the gap), and the largest 1.9 eV. Counting unstable charges too, 27 of 424 states fell by over 0.1 eV. This record's values include no such further random structures.", "To scale any error here, 0.1 eV is 4.4% of this crystal's gap in HSE06. The tests and other runs of ours that the methods' notes cite mostly used earlier builds of the programs."], "on r²SCAN": ["Aligned by the mean electrostatic potential, HSE06's valence-band top lies 0.27 eV below r²SCAN's, and its conduction-band bottom 0.08 eV above r²SCAN's, whose gap is 1.92 eV with the supercell's settings. Unless it is said below, a deep level stays put while those edges move, so its depth changes by that edge's shift.", "With r²SCAN, VASP also relaxed the states that are stable or nearly so in a larger supercell, of 96 atoms whose images lie 13.9 Å apart, and corrected them likewise. That changed their energies by −0.15 eV at 0 and −0.04 eV at −1. The results include those changes, while the structures are the first cell's. Any other charge takes the change of the nearest one that was repeated. Counting from the valence-band top, the first cell alone gave (0/−1) shallow, about 0.057 eV from the valence-band top by a hydrogen-like model.", "At a charge of 0 the hole has a wide orbital made of the band's own states, so that hole's energy is counted from the valence-band top, and moves with it from r²SCAN to HSE06.", "At a charge of −1, it has 4 P at 2.55 Å, where Al had 4 P at 2.39 Å. At a charge of 0, with one unpaired electron and 46% of the atoms' spin on four P, it has 4 P at 2.53 to 2.58 Å, where Al had 4 P at 2.39 Å.", "These energies put the crystal 14 meV per atom above its competing phases of other formulas, which is within the functional's error, so it is taken as level with them, which narrows the chemical potentials' range or fixes them.", "With the Fermi level at the valence-band top, the formation energy is 1.55 eV at a charge of +1. By these runs that charge is never stable, and in a larger cell the defect may not keep it.", "With the Fermi level less than 1.00 eV below the conduction-band bottom its energy is below zero, so it would form until it had pushed the Fermi level back.", "The level (0/−1) is probably shallow, since nearly all of its depth is the correction for the cell's size.", "The chemical potentials rest on energies at 0 K in r²SCAN, by our DFT code, of the elements, the host and any competing phases, each relaxed within its symmetry and searched for lower magnetic states in small cells. Those phases were picked from lists of known and predicted crystals by earlier calculations and learned potentials' estimates, so one may have been missed. Unmeasured cells that seem to be only the host with a little of the guest weren't counted.", "Only the nearest neighbours are listed, so longer bonds may be left out."], "on HSE06": ["Our DFT code then relaxed the perfect cell and three of the defect's structures in HSE06, on the same lattice. The perfect cell's atoms hardly moved. The valence-band top and the gap of 2.27 eV are HSE06's by our DFT code for the crystal's own cell, whose atoms were relaxed likewise, but on a k-mesh and with its symmetry kept. That hardly changed the gap.", "A carrier is widely spread in the hybrid. In so small a cell such a hole's exchange with itself and the size correction tend to make its level too deep, and it may really be shallow.", "At each structure's end our DFT code searched for a lower electronic state, with the net spin free. The atoms were held in that search, so it can miss a state that is lower only once they have moved. At a charge of +1 the state that counts is that search's, with opposed moments and no net spin, and lies 0.05 eV below the state with no net spin from which the search began, which is part of its gain on relaxing.", "With r²SCAN, VASP also relaxed the states that are stable or nearly so in a larger supercell, of 96 atoms whose images lie 13.9 Å apart, and corrected them likewise. That changed their energies by −0.15 eV at 0 and −0.04 eV at −1. HSE06 wasn't run in that cell, and its energies at those charges are given the same changes. Any other charge takes the change of the nearest one that was repeated.", "As the Fermi level rises through the gap, the defect's charge goes from 0 to −1. (0/−1) lies 0.20 eV above the valence-band top and 2.06 eV below the conduction-band bottom. No positive state was found to be stable in the gap (though the crossing (+1/0) lies only 0.29 eV inside the valence band).", "Counting from the valence-band top, the study from r²SCAN's energies, in the same gap, has (0/−1) at 0.10 eV.", "At a charge of −1, it has 4 P at 2.54 Å, where Al had 4 P at 2.39 Å. At a charge of 0, with one unpaired electron and 46% of the atoms' spin on four P, it has 4 P at 2.52 to 2.60 Å, where Al had 4 P at 2.39 Å.", "The defect's own relaxation in HSE06 gained 0.06 eV at +1, 0.01 eV at 0 and 0.00 eV at −1. At a charge of 0 a carrier has a wide orbital, which in so small a cell gains up to 0.12 eV too much by exchange with itself, so it may be bound that much less.", "The following capture's numbers are only for information, and aren't settled, since a carrier has a wide orbital, which so small a cell confines. At a charge of 0 the defect can capture an electron from the conduction-band bottom, which frees 2.06 eV. The atoms then move, by 1.0 amu^½ Å in mass-weighted distance, and give 0.12 eV to phonons, so the emission peaks at 1.95 eV. Of that relaxation, 0.05 eV is the correction for the cell's size, mostly for the ions' polarisation beyond it. The motion and its forces are only those within the cell. They relax too little within the cell for the phonons' energy to be told from noise, but by a classical estimate the band is 0.18 eV wide at half its height at 300 K. As it came, that energy is 37 meV, for a Huang–Rhys factor of 3.1, which is only for information. The two states' parabolas cross 8.1 eV up, which is the classical barrier to capture without light. Any error in HSE06's gap passes into these energies.", "Only the nearest neighbours are listed, so longer bonds may be left out."], "on DD-RSH-CAM": ["Our DFT code then relaxed the perfect cell and three of the defect's structures in DD-RSH-CAM, on the same lattice. The perfect cell's atoms moved by up to 0.01 Å, which gained 0.00 eV, and the defect's structures were given the same moves beforehand. The valence-band top and the gap of 2.38 eV are DD-RSH-CAM's by our DFT code for the crystal's own cell, whose atoms were relaxed likewise, but on a k-mesh and with its symmetry kept. That hardly changed the gap. DD-RSH-CAM's share of exact exchange falls from 100% at short range to 12% at long range, which is the inverse of the crystal's electronic permittivity, and is half way between at 0.4 Å.", "At each structure's end our DFT code searched for a lower electronic state, with the net spin free. The atoms were held in that search, so it can miss a state that is lower only once they have moved. At a charge of +1 the state that counts is that search's, with opposed moments and no net spin, and lies 0.05 eV below the state with no net spin from which the search began, which is part of its gain on relaxing.", "With r²SCAN, VASP also relaxed the states that are stable or nearly so in a larger supercell, of 96 atoms whose images lie 13.9 Å apart, and corrected them likewise. That changed their energies by −0.15 eV at 0 and −0.04 eV at −1. DD-RSH-CAM wasn't run in that cell, and its energies at those charges are given the same changes. Any other charge takes the change of the nearest one that was repeated.", "Its levels in DD-RSH-CAM aren't settled, since at a charge of 0 a carrier has a wide orbital, which in so small a cell gains up to 0.2 eV too much by exchange with itself.", "Counting from the valence-band top, the study from r²SCAN's energies, in HSE06's gap of 2.3 eV, has (0/−1) at 0.10 eV. That puts (0/−1) 2.16 eV below HSE06's conduction-band bottom.", "These further numbers aren't settled. By DD-RSH-CAM's own states, at +1, 0 and −1, (0/−1) lies 0.30 eV above the valence-band top. The energy of so spread a hole depends on the cell. At its one k-point, the perfect crystal's highest filled level lies 0.41 eV below the valence-band top, and the hole gains up to 0.21 eV by exchange with itself."]}, "run_times": ["HSE06 single point, with a search for lower states, in our DFT code, 2 runs (48 atoms): 66 to 69 s each on 8 vCPUs (AMD EPYC, Intel Xeon).", "HSE06 relaxation, with a search for lower states, in our DFT code, 4 runs (48 atoms): 31 to 473 s each on 8 vCPUs (AMD EPYC, Intel Xeon).", "HSE06 band edges of the host in our DFT code (4 atoms): 3 s on 16 vCPUs (AMD EPYC).", "HSE06 relaxation of the host's own cell in our DFT code (4 atoms): 10 s on 8 vCPUs (Intel Xeon).", "HSE06 band edges of the host in our DFT code (4 atoms): 5 s on 8 vCPUs (AMD EPYC).", "DD-RSH-CAM single point, with a search for lower states, in our DFT code (48 atoms): 85 s on 8 vCPUs (AMD EPYC).", "DD-RSH-CAM relaxation, with a search for lower states, in our DFT code, 4 runs (48 atoms): 56 to 876 s each on 8 vCPUs (AMD EPYC, Intel Xeon).", "DD-RSH-CAM band edges of the host in our DFT code (4 atoms): 5 s on 16 vCPUs (AMD EPYC).", "DD-RSH-CAM relaxation of the host's own cell in our DFT code (4 atoms): 28 s on 8 vCPUs (Intel Xeon).", "DD-RSH-CAM band edges of the host in our DFT code (4 atoms): 12 s on 8 vCPUs (Intel Xeon).", "HSE06 single point of a reference in our DFT code, 2 runs (1 to 2 atoms): 11 to 17 s each on 8 vCPUs (AMD EPYC).", "r²SCAN single point, with a search for lower states, in our DFT code, 3 runs (48 atoms): 39 to 123 s each on 8 vCPUs (Intel Xeon).", "r²SCAN single point of a reference in our DFT code, 2 runs (1 to 2 atoms): 2 to 5 s each on 8 vCPUs (AMD EPYC)."]}